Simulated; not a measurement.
{"formula": "CeOs4P12", "space_group": "Im-3", "property": "the elastic constants, and the bulk, shear and Young's moduli", "method": {"name": "small strains, starting from the crystal as relaxed in r²SCAN", "program": "VASP 6.6.1", "run_in": "r²SCAN", "as_run": ["VASP strained the relaxed crystal, in r²SCAN."], "in_general": "The cell is strained slightly along each independent direction, its atoms are relaxed, and the elastic constants are read from the stresses, in the ground state's own method and magnetic order. The moduli are Hill's means for a dense polycrystal at 0 K. They say how a perfect crystal gives at first, and nothing of when it yields or breaks. Our DFT code, VASP or ABINIT gives the forces and stresses, and our own scripts fit the constants to them. Outside our DFT code they also relax the atoms, and they correct VASP's stress for its cutoff."}, "notes": ["VASP strained the relaxed crystal, in r²SCAN."], "structure": {"cell": {"a": 8.087}, "sites": [["Ce", "2a", 0, 0, 0], ["Os", "8c", 0.25, 0.25, 0.25], ["P", "24g", 0, 0.1431, 0.3554]], "relaxed_in": "r²SCAN", "starting_structure": "a calculated one from the Materials Project"}, "values": {"bulk_modulus_in_GPa": 189, "shear_modulus_in_GPa": 133, "Young's_modulus_in_GPa": 323}, "notes_on_the_results": {"notes": ["Elastic constants in GPa (atoms relaxed under strains of about 1%): C₁₁ = 371, C₁₂ = 98.0, C₄₄ = 130.", "A polycrystal, by Hill's mean: bulk modulus 189 GPa, shear modulus 133 GPa, Young's modulus 323 GPa, Poisson's ratio 0.22."]}, "run_times": {"this_calculation": ["The learned potential PET-OMat, finite-difference Hessian to precondition DFT's relaxation, 2 runs (17 atoms): 12 s each on 4 vCPUs (AMD EPYC).", "VASP, r²SCAN relaxation in a fixed cell for the elastic constants, 2 runs (17 atoms, 8×8×8 k-mesh, 3 steps): 33 to 41 min each on 32 vCPUs.", "Together these used 39 vCPU-hours."]}}